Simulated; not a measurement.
{"formula": "Mn3B7O13I", "space_group": "F-43c", "property": "band gap and magnetic moments under pressure", "method": {"name": "r²SCAN+U (U = 1.7 eV on Mn), from cells of slightly less and more volume with the shape and atoms relaxed, at 0 K", "program": "dft", "known_error": "In our tests of r²SCAN on nine mostly stiff crystals without moments, the gap's dE/d ln V was on average 1.0 eV from the measured one and its dE/dP 7 meV per GPa, though a soft crystal's error per GPa can be many times that, and those tests say nothing of a magnet's slopes."}, "notes": ["The slopes leave out spin–orbit coupling, which can change them.", "The remaining notes are on the crystal's structure and ground state.", "In our tests on oxides of divalent Mn or Ni, the gap in r²SCAN with a U was mostly too narrow, by up to 1.8 eV.", "r²SCAN+U can choose the wrong magnetic order, or give one to a crystal that really has none."], "caution": "Some of these results are doubtful; see the notes after them.", "structure": {"cell": {"a": 12.321}, "sites": [["Mn", "24c", 0, 0.25, 0.25], ["B", "24d", 0.25, 0, 0], ["B", "32e", 0.0794, 0.0794, 0.0794], ["O", "8a", 0, 0, 0], ["O", "96h", 0.022, 0.0938, 0.1798], ["I", "8b", 0.25, 0.25, 0.25]], "relaxed_in": "r²SCAN+U (U = 1.7 eV on Mn)", "starting_structure": "a calculated one from the Materials Project"}, "values": {"gap_slope_with_pressure_meV_per_GPa": -27.3, "gap_slope_with_log_volume_eV": 4.36, "least_direct_gap_slope_with_log_volume_eV": null, "log_moment_slope_with_log_volume": 0.05, "hydrostatic_bulk_modulus_GPa": 160}, "ground_state": {"method": "r²SCAN+U", "program": "dft", "energy_above_hull_meV_per_atom": 0, "band_gap_eV": 4.44, "band_gap_with_spin_orbit_eV": 4.42, "magnetic_order": "antiferromagnetic"}, "notes_on_the_results": {"notes": ["With 2% less and more volume (steps of 0.02 in ln V), and the shape and atoms relaxed, in the same magnetic order, the pressure changes by +3.32 and −3.06 GPa, which is a bulk modulus of 160 GPa.", "The r²SCAN+U gap changes by −93 meV when squeezed and by +81 meV when stretched, so dE/d ln V is 4.36 eV and dE/dP is −27.3 meV per GPa.", "The least direct gap changes by −89 meV when squeezed and by +73 meV when stretched. Those make no single slope. The squeezed side alone gives a dE/d ln V of 4.46 eV and the stretched side 3.66, and neither counts as a result.", "The integral of the spin density's size, which is 0.62 μB per atom, changes by −0.11% when squeezed and by +0.11% when stretched, so d ln m/d ln V is 0.05."]}, "run_times": {"this_property": ["r²SCAN+U relaxation in a fixed cell, 5 runs (48 atoms, 5×5×5 k-mesh, spin-polarised): from 97 s (3 steps) to 3.4 min (6 steps) on 16 vCPUs (AMD EPYC), summing to 13 min.", "r²SCAN+U single point with band energies, 3 runs (48 atoms, 5×5×5 k-mesh, bands at 34 k-points, spin-polarised): 64 to 72 s each on 16 vCPUs (AMD EPYC), summing to 3.4 min.", "Together these used 4.4 vCPU-hours."]}}